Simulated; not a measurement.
{"formula": "Sc3HfRh2", "space_group": "Pmc2_1", "property": "optical response and colour of a metal", "method": {"name": "r²SCAN", "program": "dft", "known_error": "In our tests on 21 metals, its reflectance near 633 nm missed the measured one by 4 percentage points in the median, but by 19 to 28 in copper, TiN and AuAl₂, and in an earlier test by 38 in VN."}, "notes": ["The spectrum is that of independent particles, without local fields or spin–orbit coupling. The free electrons' damping isn't calculated, but taken as 0.1 eV. The transitions between bands are smeared by 0.1 eV, and their lifetimes, which would smooth peaks and dips, are left out.", "A reflectance is a flat surface's at normal incidence, and the colour is that of its mirror reflection in daylight. They and ε are means over polarisations. The film is free-standing and has that mean ε, and the sunlight is AM1.5G. The sphere is far smaller than the wavelength, and a value for a range is a mean over photon energy.", "The lowest plasmon is taken as the first energy at which ε₁ rises through zero with an ε₂ under 2, or under 5 if that zero is sharp. The strongest peak of energy loss can lie far higher. Over 8 eV ε₁ often grazes zero, so the plasmon can be many eV wide, and another zero could have counted. Its energy hasn't been tested against measurement."], "structure": {"cell": {"a": 4.489, "b": 8.147, "c": 6.433}, "sites": [["Sc", "2a", 0, 0.0803, 0], ["Sc", "2a", 0, 0.3291, 0.3697], ["Sc", "2b", 0.5, 0.1691, 0.6616], ["Hf", "2b", 0.5, 0.4264, 0.0288], ["Rh", "2a", 0, 0.3484, 0.7866], ["Rh", "2b", 0.5, 0.1639, 0.2471]], "relaxed_in": "r²SCAN", "starting_structure": "a calculated one from the Alexandria database"}, "values": {"unscreened_plasma_energy_of_free_electrons_eV": 2.14, "least_unscreened_plasma_energy_over_polarisations_eV": 1.47, "polarisation_of_plasmon_and_onset": "along a", "lowest_plasmon_eV": 13.11, "interband_onset_eV": null, "reflectance_percent": {"450 nm": 47, "550 nm": 48, "633 nm": 50, "650 nm": 51}, "permittivity_at_633_nm": {"ε1": 2.7, "ε2": 18}, "interband_ε2": {"0.5 eV": 71, "0.75 eV": 46, "1 eV": 26, "1.25 eV": 21, "1.5 eV": 20, "2 eV": 17, "3 eV": 14, "5 eV": 9.4}, "colour_CIELAB": {"L*": 75, "a*": 0, "b*": 1, "C*": 1}, "sunlight_absorbed_by_an_opaque_piece_percent": 47, "daylight_through_a_10_nm_film_percent": 26, "width_of_hyperbolic_range_eV": 0.0, "absorption_of_a_small_sphere_in_water_um2_per_um3": {"400 to 700 nm": 14, "700 to 1350 nm": 6.0}, "mean_interband_ε2_from_800_to_2500_nm": 33}, "ground_state": {"method": "r²SCAN", "program": "dft", "energy_above_hull_meV_per_atom": 51, "magnetic_order": "none"}, "notes_on_the_results": {"notes": ["The free electrons' plasma energy is 2.14 eV (2.8 along a, 2.0 along b and 1.5 along c). The plasmon is given for light polarised along a, where the crystal conducts best. That polarisation's ε₁ first rises through zero at 1.50 eV, but with an ε₂ of 17 that is too damped to count as a plasmon. The lowest zero that is sharp, or has little loss, is the plasmon at 13.11 eV.", "For light polarised along a, the ε₂ of the transitions between bands is already over 1 at 0.3 eV, the lowest energy that is looked at, so no onset is given. A clear window, in which it stays under 1 just above the plasmon, is looked for only where the plasmon lies under 5 eV.", "At 633 nm, by axis, ε is −1.0 + 15i along a, 5.3 + 18i along b and 3.6 + 20i along c. Depending on the polarisation, it reflects 50% along a, 49% along b and 51% along c, a contrast of 2 points.", "The absorption of a small sphere of it in water has no strong, clear peak between 0.5 and 5 eV, but rises to 57 μm² per μm³ by 5 eV. The sphere's plasmon needs ε₁ near −3.5 and a small ε₂.", "From 3.33 eV to 3.98 eV, ε₁ is negative for one polarisation and positive for another, and that is the widest of several such stretches. But to count as hyperbolic it has to be larger in size than ε₂ in both, and no such range is 0.05 eV wide. Within that stretch it comes nearest at 3.60 eV, where ε is 2.1 + 14i along a, −0.86 + 14i along b and 1.3 + 13i along c."]}, "run_times": {"this_property": ["r²SCAN single point with independent-particle optics (12 atoms, 280 k-points, 140-point k-mesh for the optics, 222 bands, k·p interpolation between the k-points): 4.1 min on 4 vCPUs (Intel Xeon)."]}}